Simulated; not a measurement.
{"material": "A monolayer of AlGaS₂Se (S–Al–Se–Ga–S from the bottom), of α-In₂Se₃'s type", "series": ["Monolayers of α-In₂Se₃'s type, with X–Al–Se–Ga–X from the bottom: the element X changes", "Monolayers of α-In₂Se₃'s type, with S–X–Se–Ga–S from the bottom: the element X changes", "Monolayers of α-In₂Se₃'s type, with S–Al–X–Ga–S from the bottom: the element X changes", "Monolayers of α-In₂Se₃'s type, with S–Al–Se–X–S from the bottom: the element X changes"], "method": "Plane-wave PAW DFT in VASP, with static nuclei and a dipole correction, for a free-standing layer. It's relaxed in r²SCAN+rVV10 at 600 eV and 9×9 k-points, and everything is relaxed again in each of r²SCAN, PBEsol and LDA. In r²SCAN+rVV10 and PBEsol, in which some of its forms have small gaps, the energies of its path and forms are instead from single points on those structures, with 18×18 k-points. The search's forms have no such points. The polar form's lattice is relaxed. HSE06 gives single points on the r²SCAN+rVV10 structures, at 350 eV and 9×9 k-points. Levels are generalised Kohn–Sham ones, on the mesh and the lines of symmetry, or for HSE06 on its mesh and at the main method's edges and valleys. Spin–orbit coupling is left out unless it's named, and starts with spin were tried in r²SCAN+rVV10. The layer's type of structure is assumed, and it may never have been made in that form. The polar form is tested by shaking it and relaxing it again without symmetry, in one cell. A reversal is the same in every cell, on the polar form's lattice. Its path is a climbing-image elastic band without symmetry, by way of the lowest of several forms that lie midway between the polarities. Any other of those that lies under that band's top gets a band too, and the lowest top, to within 1%, is the barrier. It's tested for a lower way beside it, by its curvatures or, if it's a midway form, by a shake. HSE06's barrier is the summit of a curve through its energies and slopes at every point of r²SCAN+rVV10's path, and not its own saddle's. Real layers switch by nuclei and moving walls, so the barrier gives no coercive field or Curie temperature. The FFT grids are set by hand, so that compared runs share them, and VASP warns wherever one is under its accurate size.", "definitions": "The cell is hexagonal, with 5 atoms. In the polar form the planes are stacked as AbBcA from the bottom, so that the lower metal is fourfold and the upper one sixfold, and reversal swaps those. The polar shift is the middle anion's height over the metals' mean. A metal counts as sixfold if its second distance to that anion is under 1.38 times its first, unless both metals' are over 1.3 times and they have slid over 0.3 of the lattice constant from the stacking AbCaB. The potential's step is the electrostatic potential in the vacuum above less that below, and so is positive where the dipole points up. An electron's vacuum level is that much higher below than above. The polarisation is the dipole per area, which is ε₀ times the step. The barrier is the top of the path over the polar form, with that form's lattice held.", "known_errors": ["Against measurements, r²SCAN+rVV10's mean absolute error, as a share of their mean, is 0.4% for lattice constants (16 values; 8% in changes between like cases, with 15 of 16 the right way; mark met); 21% for polar displacements in the types of NbOI₂ and CuInP₂S₆ (8 values, mostly too low; 33% in changes between like cases, with 5 of 5 the right way; mark missed); 5% for the metals' pairing in NbOI₂'s type (3 values, mostly too high; 16% in changes between like cases, with 3 of 3 the right way; mark met); and it's right on whether one cell is polar, antipolar or centred for 17 of 17 compounds (mark met). The marks are our own, and were set beforehand. Nearly all those measurements are of bulk crystals, and some at room temperature. They don't include the lattices of SnS, SnSe, GeS or GeSe, on which the methods differ far more.", "Polarisations and barriers weren't checked against measurements. In an early sample of these monolayers, r²SCAN+rVV10's barriers differ from the RPA's by 4.6% (4 cases, mostly above, and 8% at worst). A barrier depends steeply on the lattice. Repeats with other shakes and four times the search found no lower form, and moved the relaxed barriers by up to 0.2 meV a cell in SnS, GeSe and In₂Se₃, and 2.5 meV (0.9%) in CuInP₂S₆.", "In an early sample, Quantum ESPRESSO differs from VASP by 0.1% (2 cases, mostly below, and 0.8% at worst) in the polarisation, and 3.0% (2 cases, and 47% at worst) in the barrier. Each such percentage is the sum of the differences' sizes over the sum of the values'. A later case can differ by more than the sample's worst.", "Band edges and gaps weren't checked against measurements. These methods' gaps, HSE06's included, are usually under a free layer's quasiparticle gap."], "doubts": ["Some of these results are doubtful; see the notes after them."], "verdict": {"r²SCAN+rVV10": "The polar form is a local minimum.", "r²SCAN": "The polar form is a local minimum.", "PBEsol": "The polar form is a local minimum.", "LDA": "The polar form is a local minimum.", "methods_agree_on_whether_it_has_a_stable_polar_form": "yes", "lower_forms": "Another form, listed below or met on the path of reversal, lies under it by at least 347 meV a cell in r²SCAN+rVV10, 350 meV a cell in r²SCAN, 401 meV a cell in PBEsol and 406 meV a cell in LDA."}, "form_relaxed_from_a_polar_start": {"r²SCAN+rVV10": {"lattice_A": [3.635], "thickness_A": 6.05, "polar_shift_A": 0.314}, "r²SCAN": {"lattice_A": [3.648], "thickness_A": 6.05, "polar_shift_A": 0.313}, "PBEsol": {"lattice_A": [3.625], "thickness_A": 6.08, "polar_shift_A": 0.329}, "LDA": {"lattice_A": [3.597], "thickness_A": 6.05, "polar_shift_A": 0.329}, "r²SCAN+rVV10_bonds_A": ["Al: 1 Se at 2.29, 3 S at 2.32", "Ga: 3 S at 2.38, 3 Se at 2.68"], "polarisation_pC_per_m": {"r²SCAN+rVV10": -15.37, "r²SCAN": -15.25, "PBEsol": -13.73, "LDA": -13.97, "HSE06": -15.49}, "potential's_step_V": {"r²SCAN+rVV10": -1.736, "r²SCAN": -1.723, "PBEsol": -1.55, "LDA": -1.578, "HSE06": -1.75}, "gap_eV": {"r²SCAN+rVV10": 1.32, "r²SCAN": 1.349, "PBEsol": 0.921, "PBEsol with spin–orbit coupling": 0.785, "LDA": 0.867, "HSE06": 1.776}, "valence_and_conduction_edges_against_the_vacuum_above_eV": {"r²SCAN+rVV10": [-6.491, -5.171], "r²SCAN": [-6.487, -5.138], "PBEsol": [-6.133, -5.212], "PBEsol with spin–orbit coupling": [-5.996, -5.211], "LDA": [-6.293, -5.426], "HSE06": [-6.755, -4.979]}, "their_places": {"r²SCAN+rVV10": ["0.08 of the way from Γ to M", "M"], "PBEsol with spin–orbit coupling": ["Γ", "M"], "HSE06": ["0.08 of the way from Γ to M", "M"]}}, "reversed_form_on_the_same_lattice": {"energy_meV_per_cell": {"r²SCAN+rVV10": -344.1, "r²SCAN": -347.0, "PBEsol": -399.5, "LDA": -404.1, "HSE06": -385.9}, "potential's_step_V": {"r²SCAN+rVV10": 1.828, "r²SCAN": 1.818, "PBEsol": 1.702, "LDA": 1.729, "HSE06": 1.9}, "r²SCAN+rVV10_bonds_A": ["Al: 3 S at 2.36, 3 Se at 2.64", "Ga: 1 Se at 2.32, 3 S at 2.34"], "gap_eV": {"r²SCAN+rVV10": 1.695, "r²SCAN": 1.671, "PBEsol": 1.231, "PBEsol with spin–orbit coupling": 1.109, "LDA": 1.23, "HSE06": 2.154}, "valence_and_conduction_edges_against_the_vacuum_above_eV": {"r²SCAN+rVV10": [-5.184, -3.489], "r²SCAN": [-5.2, -3.528], "PBEsol": [-4.959, -3.728], "PBEsol with spin–orbit coupling": [-4.836, -3.727], "LDA": [-5.087, -3.857], "HSE06": [-5.428, -3.274]}, "their_places": {"r²SCAN+rVV10": ["0.12 of the way from Γ to M", "Γ"], "PBEsol with spin–orbit coupling": ["Γ", "Γ"], "HSE06": ["0.12 of the way from Γ to M", "Γ"]}}, "other_forms'_energies_on_that_lattice_meV_per_cell": {"with sixfold metals and the middle anion centred (AbCaB)": {"r²SCAN+rVV10": 54.56, "r²SCAN": 98.69, "PBEsol": -108.69, "LDA": -115.44, "HSE06": 57.93}, "with sixfold metals and the middle anion off-centre": {"r²SCAN+rVV10": -61.85, "r²SCAN": -32.45, "PBEsol": -188.26, "LDA": -195.81}, "polar, but stacked as AbBaC": {"r²SCAN+rVV10": -15.85, "r²SCAN": -15.83, "PBEsol": -15.16, "LDA": -14.78}}, "other_forms'_energies_on_their_own_lattices_meV_per_cell": {"with sixfold metals and the middle anion centred (AbCaB)": {"r²SCAN+rVV10": 0.28, "r²SCAN": 42.25, "PBEsol": -157.34, "LDA": -161.19}, "with sixfold metals and the middle anion off-centre": {"r²SCAN+rVV10": -96.45, "r²SCAN": -66.96, "PBEsol": -223.74, "LDA": -229.9}, "polar, but stacked as AbBaC": {"r²SCAN+rVV10": -15.88, "r²SCAN": -15.86, "PBEsol": -15.24, "LDA": -14.9}, "with the polarity reversed": {"r²SCAN+rVV10": -346.51, "r²SCAN": -349.57, "PBEsol": -401.06, "LDA": -405.58}}, "reversal_with_the_lattice_held": {"barrier_meV_per_cell": {"r²SCAN+rVV10": 10.52, "r²SCAN": 15.71, "PBEsol": 1.61, "HSE06": 6.85}, "barrier_back_from_the_reversed_form_meV_per_cell": {"r²SCAN+rVV10": 354.58, "r²SCAN": 362.76, "PBEsol": 401.13}, "methods_agree_that_the_top_is_above_the_polar_form": "yes", "route": {"r²SCAN+rVV10": "Relaxed along its whole length. On part of it both metals are sixfold.", "r²SCAN": "Relaxed along its whole length. On part of it both metals are sixfold. Another band has its top at 22.4 meV.", "PBEsol": "Relaxed along its whole length. On part of it both metals are sixfold. Another band has its top at 1.6 meV. Another band didn't settle."}, "r²SCAN+rVV10_path": {"distance_over_all_atoms_A": [0.0, 0.33, 0.72, 1.06, 1.46, 1.72, 2.07, 2.49, 2.82, 3.16, 3.57, 3.92, 4.25, 4.58], "energy_meV_per_cell": [0.0, 2.5, 8.0, 10.5, 3.7, -12.4, -45.2, -83.2, -130.1, -175.6, -237.9, -291.0, -328.4, -344.1], "HSE06_energy_meV_per_cell": [0.0, 1.7, 5.7, 6.6, -4.4, -24.7, -60.5, -104.5, -159.4, -209.7, -275.9, -331.1, -369.9, -385.9], "polar_shift_A": [0.31, 0.3, 0.27, 0.24, 0.17, 0.12, 0.04, -0.05, -0.13, -0.2, -0.28, -0.32, -0.35, -0.36], "potential's_step_V": [-1.74, -1.68, -1.55, -1.39, -1.09, -0.82, -0.34, 0.41, 0.89, 1.23, 1.53, 1.7, 1.79, 1.83], "bonds_at_the_top_A": ["Al: 1 Se at 2.30, 3 S at 2.32", "Ga: 1 S at 2.33, 1 S at 2.39, 1 S at 2.40, 1 Se at 2.59, 1 Se at 2.62, 1 Se at 2.99"], "largest_force_left_at_the_top_eV_per_A": 0.014}}, "other_forms_in_larger_cells": {"search": "The learned potential PET-MAD relaxed 96 shaken starts in cells of 1×1, 2×1, 1×2, 3×1 and 2×2, on the polar form's lattice. r²SCAN+rVV10 then roughly relaxed its lowest other forms, which can lead back to one that is listed above.", "r²SCAN+rVV10": [{"cell": "1×2", "energy_over_the_polar_form_meV_per_cell": -342.0, "space_group_within_0.1_A": "P3m1", "size_of_its_step_V": 1.8, "thickness_A": 6.01}, {"cell": "1×1", "energy_over_the_polar_form_meV_per_cell": -343.0, "space_group_within_0.1_A": "P3m1", "size_of_its_step_V": 1.81, "thickness_A": 6.01}]}, "r²SCAN+rVV10_structure_relaxed_from_a_polar_start": {"cell_A": [[3.1481, -1.8175, 0.0], [3.1481, 1.8175, 0.0], [0.0, 0.0, 21.0]], "fractional_positions": {"S": "0.0000 0.0000 0.3559; 0.0000 0.0000 0.6441", "Al": "0.3333 0.3333 0.4027", "Se": "0.3333 0.3333 0.5119", "Ga": "0.6667 0.6667 0.5911"}}, "notes_on_the_results": {"doubts": ["In LDA the path's top didn't settle, so no barrier is given."]}, "run_times": ["r²SCAN+rVV10 relaxation in VASP, 9 runs (5 atoms): 295 to 732 s each on 8 vCPUs (AMD EPYC, Intel Xeon).", "r²SCAN+rVV10 single point and bands in VASP, 2 runs (5 atoms): 127 to 145 s each on 16 vCPUs (AMD EPYC).", "r²SCAN+rVV10 relaxation in VASP, 17 runs (5 atoms): 509 to 2,407 s each on 16 vCPUs (AMD EPYC, Intel Xeon).", "r²SCAN+rVV10 elastic band in VASP, 4 runs (5 atoms): 1,554 to 2,257 s each on 32 vCPUs (AMD EPYC, Intel Xeon).", "r²SCAN+rVV10 single points in VASP, 9 runs (5 to 10 atoms): 82 to 226 s each on 16 vCPUs (AMD EPYC, Intel Xeon).", "r²SCAN+rVV10 single points in VASP, 20 runs (5 atoms): 119 to 218 s each on 32 vCPUs (AMD EPYC, Intel Xeon).", "r²SCAN relaxation in VASP, 8 runs (5 atoms): 126 to 483 s each on 8 vCPUs (AMD EPYC, Intel Xeon).", "r²SCAN single point and bands in VASP, 2 runs (5 atoms): 94 to 99 s each on 16 vCPUs (AMD EPYC, Intel Xeon).", "r²SCAN relaxation in VASP, 13 runs (5 atoms): 175 to 1,882 s each on 16 vCPUs (AMD EPYC, Intel Xeon).", "r²SCAN elastic band in VASP, 5 runs (5 atoms): 812 to 1,861 s each on 32 vCPUs (AMD EPYC, Intel Xeon).", "PBEsol relaxation in VASP, 22 runs (5 atoms): 47 to 1,913 s each on 8 vCPUs (AMD EPYC, Intel Xeon).", "PBEsol single point and bands in VASP, 2 runs (5 atoms): 90 to 91 s each on 8 vCPUs (AMD EPYC).", "PBEsol single point and bands with spin–orbit coupling in VASP, 2 runs (5 atoms): 169 to 312 s each on 16 vCPUs (AMD EPYC, Intel Xeon).", "PBEsol elastic band in VASP, 8 runs (5 atoms): 464 to 1,906 s each on 32 vCPUs (AMD EPYC, Intel Xeon).", "PBEsol single points in VASP, 8 runs (5 atoms): 34 to 48 s each on 8 vCPUs (Intel Xeon).", "PBEsol single points in VASP, 19 runs (5 atoms): 44 to 106 s each on 32 vCPUs (AMD EPYC, Intel Xeon).", "PBEsol single points in VASP, 2 runs (5 atoms): 61 to 105 s each on 16 vCPUs (AMD EPYC, Intel Xeon).", "LDA relaxation in VASP, 20 runs (5 atoms): 61 to 1,877 s each on 8 vCPUs (AMD EPYC, Intel Xeon).", "LDA single point and bands in VASP, 2 runs (5 atoms): 74 to 87 s each on 8 vCPUs (AMD EPYC, Intel Xeon).", "LDA elastic band in VASP, 8 runs (5 atoms): 209 to 1,898 s each on 32 vCPUs (AMD EPYC, Intel Xeon).", "HSE06 single point in VASP, 17 runs (5 atoms): 317 to 2,322 s each on 32 vCPUs (AMD EPYC, Intel Xeon).", "r²SCAN+rVV10 single points with spin in VASP (5 atoms): 558 s on 16 vCPUs (AMD EPYC).", "r²SCAN+rVV10 single points with spin in VASP (5 atoms): 422 s on 8 vCPUs (AMD EPYC).", "a search for other forms with the learned potential PET-MAD (20 atoms): 93 s on 16 vCPUs (Intel Xeon).", "r²SCAN+rVV10 relaxation in VASP (10 atoms): 353 s on 32 vCPUs (AMD EPYC).", "r²SCAN+rVV10 single points in VASP (5 atoms): 96 s on 8 vCPUs (AMD EPYC)."]}